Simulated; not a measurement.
{"formula": "Na2N2O3·H2O", "space_group": "Pbcm", "property": "band gap", "method": {"name": "HSE06, without phonons or spin–orbit coupling, but for the values that name the coupling", "program": "dft", "known_error": "In our tests on crystals other than halides to which it gave 4 to 6 eV, HSE06 missed 14 measured band gaps by 0.4 eV on average, nearly always too narrow, and 28 edges of absorption by as much, either way."}, "notes": ["HSE06's band edges were sought on its k-mesh, at points where the ground state's bands lie at or near their edges, and where its own levels pointed to a narrower gap. So a place that symmetry doesn't fix is usually taken from those bands, and is only rough.", "Coordinates of k are in the reciprocal axes of the conventional cell."], "values": {"band_gap_eV": 4.44, "gap_type": "indirect", "valence_top_at": "Γ", "conduction_bottom_at": "near k = (0.43, 0.01, 0.3)", "least_direct_gap_eV": 4.51, "least_direct_gap_at": "Γ", "band_gap_with_spin_orbit_eV": 4.44}, "structure": {"cell": {"a": 6.312, "b": 9.654, "c": 6.644}, "sites": [["Na", "4a", 0, 0, 0], ["Na", "4c", 0.3311, 0.25, 0], ["N", "4d", 0.3861, 0.5244, 0.25], ["N", "4d", 0.4266, 0.973, 0.25], ["H", "8e", 0.1765, 0.7229, 0.6052], ["O", "4c", 0.9241, 0.25, 0], ["O", "4d", 0.2353, 0.4275, 0.25], ["O", "4d", 0.2641, 0.0574, 0.25], ["O", "4d", 0.3924, 0.8392, 0.25]], "relaxed_in": "r²SCAN", "starting_structure": "a measured one from the Crystallography Open Database"}, "ground_state": {"method": "r²SCAN", "program": "dft", "energy_above_hull_meV_per_atom": 152, "band_gap_eV": 3.36, "magnetic_order": "none"}, "notes_on_the_results": {"notes": ["Spin–orbit coupling doesn't change the gap in r²SCAN on this structure, and so is taken not to change HSE06's."]}, "run_times": {"this_property": ["HSE06 single point with band energies (40 atoms, 18 k-points, bands at 7 k-points): 34 s on 16 vCPUs (AMD EPYC).", "r²SCAN+SOC single point with band energies (40 atoms, 24 k-points, with a search for the band edges over many further k-points): 22 s on 16 vCPUs (AMD EPYC).", "Together these used 15 vCPU-minutes.", "Of these, the runs added for a study of the band edges with spin–orbit coupling (methods run: r²SCAN+SOC) used 5.9 vCPU-minutes.", "A calculation may also rest on runs that weren't added for it."]}}